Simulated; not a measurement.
{"formula": "La2Zn4Ga3Ge", "space_group": "P-4m2", "property": "plasma frequency and Fermi velocity", "method": {"name": "r²SCAN", "program": "The DFT code and BoltzTraP2 26.3.1", "known_error": "In our tests on 28 metals, its plasma frequencies missed the measured ones by 13% in the median and were mostly too high, most of all in the magnets Fe and FeSn, at 1.7 and 2.6 times the measured."}, "notes": ["BoltzTraP2 interpolated the bands from 1672 irreducible k-points. The sums over the Fermi surface are at 300 K, without spin–orbit coupling. The plasma frequency is Drude's, unscreened. All electrons are taken to have one mean free path λ, which isn't calculated. Correlations that make electrons heavier are left out."], "values": {"plasma_frequency_eV": 3.98, "rms_fermi_velocity_1e5_m_per_s": 6.33, "resistivity_times_mean_free_path_1e-16_ohm_m2": 21.4, "lowest_plasma_frequency_eV": 3.27, "highest_plasma_frequency_eV": 4.3, "resistivity_times_mean_free_path_along_best_axis_1e-16_ohm_m2": 19.3, "resistivity_times_mean_free_path_along_worst_axis_1e-16_ohm_m2": 27.4}, "structure": {"cell": {"a": 4.334, "c": 10.423}, "sites": [["La", "2g", 0, 0.5, 0.2487], ["Zn", "1a", 0, 0, 0], ["Zn", "1b", 0.5, 0.5, 0], ["Zn", "2g", 0, 0.5, 0.6329], ["Ga", "1c", 0.5, 0.5, 0.5], ["Ga", "2g", 0, 0.5, 0.8689], ["Ge", "1d", 0, 0, 0.5]], "relaxed_in": "r²SCAN", "starting_structure": "a calculated one from the Alexandria database"}, "ground_state": {"method": "r²SCAN", "program": "dft", "energy_above_hull_meV_per_atom": 29, "magnetic_order": "none"}, "notes_on_the_results": {"notes": ["The plasma frequency is 4.30 eV in the ab plane and 3.27 along c, with a root mean square of 3.98. On their own k-mesh, these sums have 0.30 states per eV and atom at the Fermi level.", "The resistivity times λ is 19.3 × 10⁻¹⁶ Ω m² in the ab plane and 27.4 along c, with a harmonic mean of 21.4."]}, "run_times": {"this_property": ["r²SCAN single point with band energies (10 atoms, 256 k-points, bands at 50 k-points): 23 s on 4 vCPUs (AMD EPYC).", "r²SCAN single point with band energies, 8 runs (10 atoms, 256 k-points): from 10 s (bands at 115 k-points) to 87 s (bands at 1,672 k-points) on 16 vCPUs, summing to 3.9 min.", "BoltzTraP2, band interpolation and Boltzmann transport, 5 runs (10 atoms, 6 bands): from 4 s (50 irreducible k-points) to 21 s (1,672 irreducible k-points) on 4 vCPUs (AMD EPYC), summing to 40 s.", "Together these used 66 vCPU-minutes."]}}